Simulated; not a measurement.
{"material": "amorphous Nb₀.₉Zr₀.₁O₂.₄₅ on monolayer WSe₂", "family": "amorphous insulators on monolayer channels", "design": {"channel": "WSe2", "host": "Nb", "guest": "Zr", "share": 0.1, "nitrogen": 0}, "what": "one periodic stack of amorphous Nb₀.₉Zr₀.₁O₂.₄₅ and monolayer WSe₂, with two interfaces", "formula": "Nb30W12Zr3H8O85Se24", "method": "A stack is periodic, with one perfect trigonal prismatic sheet of 12 formula units between the two faces of a film of the insulator. The film was melted and quenched alone by the learned potential PET-MAD, with every mass set to 25 u, and four hydrogens on each face, which extra anions balance (two H₂O in an oxide). Restraints kept it within 21 Å, the anions apart, and each hydrogen on an anion near its face. That potential, with D3's dispersion, laid the sheet on the film and set the stack's height. Then r²SCAN+rVV10 relaxed its atoms for up to about eight steps at Γ, and r²SCAN at one other k-point lined up the sheet and the film's middle by the potentials at their atoms. The insulator's edges are medians over 6 cells of the glass alone, which PET-MAD quenched and r²SCAN relaxed. They are from PBE0 with 1/ε∞ of exact exchange, in one snapshot of PET-MAD's zero-point and 300 K vibrations. The sheet is cut from the 2H crystal, as r²SCAN+rVV10 relaxes that. Its edges are the free sheet's in HSE06, each moved as spin–orbit coupling moves r²SCAN's. The code is our DFT code, but for the crystal, the spin–orbit shifts and the glass's ε∞, which are VASP's.", "check_against_measurements": {"summary": "This method failed its check, against 20 barriers for holes by photoemission on MoS₂ and WS₂ of one or more layers. A change of insulator was 1.31 eV off (root mean square), where 0.5 was allowed and predicting no change gives 1.28. The values were 1.0 eV off, and the worst, one each of TiO₂ and ZnO, 2.5 eV. Three changes of channel on silica were 0.95 eV off, against 0.57. Six conduction edges by internal photoemission were from 0.4 eV too low to 1.4 eV too high. These figures are from before hydrogen was tethered to the anions in the melt. The channel's gap, which the barrier for electrons subtracts, is unchecked, as are the density, the permittivity and the bonds.", "properties": {}}, "caveats": ["The barriers rest on the dipoles of the film's faces, which the potential and the assumed amount of hydrogen set, and the standard errors leave that out. The potential feels no long-range field, and nothing keeps a film unpolarised. So a stack's barriers are for the film's middle, between faces whose own can differ by 2 eV. An insulator that is grown on a sheet may meet it quite differently, and its screening of the sheet's gap isn't included.", "A stack has a gap if r²SCAN gives it over 0.3 eV at its one k-point. The others are averaged in, and the mean is unsound if they are the majority.", "By our own rule, a cell is partly crystallised if its cations' strongest Bragg peak is over half a perfect crystal's. Glassy ones have 0.15 to 0.4 of it, and some lie between.", "The hybrid's gaps of these glasses can miss those of real films by about 2 eV either way. Silica's is 9.9 eV against a measured 8.9 (Afanas'ev and Stesmans, 2000).", "The quick quench leaves defects in some films, such as molecules of water, or silicon with under four anions."], "this_stack": {"electron_barrier_ev": -0.081, "hole_barrier_ev": 3.696, "r2scan_gap_at_one_k_point_ev": 1.291}, "mean_of_all_stacks": {"electron_barrier_ev": -0.412, "hole_barrier_ev": 4.029, "percent_with_a_gap": 100.0}, "partly_crystallised": false, "strongest_bragg_peak_of_the_cations": 0.273, "closest_pair_across_without_hydrogen": {"atoms": "Se–O", "angstrom": 3.13}, "hydrogens_on_no_anion": 0, "oxygens_with_two_or_more_hydrogens": 1, "quench_ps": 14.7, "structure_from_learned_potential": {"lattice_angstrom": [[11.424, 0.0, 0.0], [-5.712, 9.894, 0.0], [0.0, 0.0, 25.769]], "sites_fractional": [["W", 0.1765, 0.6712, 0.0645], ["Se", 0.8431, 0.3383, 0.0018], ["Se", 0.8427, 0.3376, 0.1296], ["W", 0.3427, 0.003, 0.0647], ["Se", 0.0086, 0.6698, 0.0002], ["Se", 0.0102, 0.6717, 0.1292], ["W", 0.1756, 0.1709, 0.0645], ["Se", 0.8419, 0.8369, 0.0001], ["Se", 0.8425, 0.8372, 0.1288], ["W", 0.342, 0.5044, 0.065], ["Se", 0.0091, 0.171, 0.0001], ["Se", 0.0083, 0.1706, 0.1286], ["W", 0.5088, 0.8376, 0.0648], ["Se", 0.1763, 0.5042, 0.0], ["Se", 0.1756, 0.5051, 0.1294], ["W", 0.5084, 0.3371, 0.0653], ["Se", 0.1764, 0.0043, 1.0], ["Se", 0.1768, 0.0039, 0.1282], ["W", 0.6752, 0.6701, 0.0649], ["Se", 0.3428, 0.3378, 0.0004], ["Se", 0.3413, 0.337, 0.1294], ["W", 0.8417, 0.0039, 0.0645], ["Se", 0.5091, 0.6706, 0.0005], ["Se", 0.509, 0.671, 0.1295], ["W", 0.675, 0.1696, 0.0654], ["Se", 0.3429, 0.8375, 0.9998], ["Se", 0.3424, 0.8371, 0.1296], ["W", 0.8426, 0.5051, 0.0655], ["Se", 0.5088, 0.1704, 0.0013], ["Se", 0.5086, 0.1702, 0.1298], ["W", 0.0095, 0.8371, 0.0643], ["Se", 0.6753, 0.503, 0.0008], ["Se", 0.6752, 0.5039, 0.1297], ["W", 0.0105, 0.3384, 0.0649], ["Se", 0.6754, 0.0046, 0.0002], ["Se", 0.6759, 0.0036, 0.1295], ["O", 0.793, 0.9921, 0.2485], ["Nb", 0.1683, 0.9259, 0.7359], ["O", 0.2717, 0.3475, 0.7083], ["O", 0.5848, 0.4435, 0.5718], ["Nb", 0.3648, 0.7249, 0.4955], ["Zr", 0.7921, 0.5201, 0.419], ["Nb", 0.4025, 0.9324, 0.6357], ["Nb", 0.8069, 0.0103, 0.7753], ["O", 0.019, 0.1182, 0.3196], ["O", 0.2856, 0.1463, 0.2929], ["O", 0.0424, 0.0304, 0.2272], ["O", 0.8402, 0.3645, 0.412], ["O", 0.6562, 0.5283, 0.6765], ["Nb", 0.904, 0.3405, 0.741], ["O", 0.634, 0.8508, 0.7649], ["Nb", 0.7479, 0.1491, 0.6242], ["O", 0.6253, 0.7409, 0.6443], ["O", 0.3446, 0.064, 0.4295], ["O", 0.2919, 0.8319, 0.4811], ["O", 0.7852, 0.9227, 0.5115], ["O", 0.5216, 0.1358, 0.8102], ["O", 0.4559, 0.2626, 0.6561], ["O", 0.4962, 0.5743, 0.7366], ["O", 0.0499, 0.6312, 0.6592], ["Nb", 0.9224, 0.692, 0.292], ["Nb", 0.1079, 0.3177, 0.3113], ["O", 0.1082, 0.023, 0.7016], ["O", 0.1594, 0.3369, 0.5543], ["O", 0.9026, 0.9534, 0.8193], ["O", 0.5875, 0.0056, 0.6534], ["O", 0.826, 0.0298, 0.6185], ["O", 0.3945, 0.0467, 0.5869], ["O", 0.745, 0.1429, 0.7556], ["Nb", 0.1121, 0.9997, 0.3092], ["Zr", 0.8749, 0.6279, 0.6899], ["O", 0.1005, 0.1291, 0.4731], ["O", 0.433, 0.2465, 0.8837], ["Nb", 0.2379, 0.2607, 0.5124], ["O", 0.1073, 0.9563, 0.3789], ["O", 0.256, 0.8171, 0.3728], ["Nb", 0.1729, 0.3314, 0.77], ["Nb", 0.5103, 0.1925, 0.4574], ["O", 0.1531, 0.3402, 0.2398], ["O", 0.0197, 0.9777, 0.5759], ["O", 0.4216, 0.4806, 0.6336], ["O", 0.6094, 0.2654, 0.5244], ["Nb", 0.9636, 0.0063, 0.646], ["O", 0.0419, 0.6161, 0.3112], ["O", 0.7575, 0.7129, 0.5544], ["O", 0.75, 0.139, 0.5486], ["O", 0.1732, 0.4857, 0.6355], ["O", 0.8368, 0.45, 0.7215], ["O", 0.4807, 0.639, 0.5395], ["O", 0.4841, 0.3259, 0.7629], ["O", 0.2422, 0.2373, 0.8093], ["O", 0.8473, 0.6287, 0.2326], ["O", 0.9485, 0.4401, 0.5728], ["O", 0.3012, 0.2501, 0.5851], ["O", 0.0365, 0.7539, 0.7425], ["O", 0.0902, 0.4433, 0.7431], ["O", 0.3094, 0.7588, 0.6185], ["O", 0.6024, 0.0906, 0.4514], ["O", 0.8383, 0.581, 0.6065], ["Nb", 0.7797, 0.4336, 0.5617], ["O", 0.8799, 0.2624, 0.6697], ["O", 0.8034, 0.5859, 0.3461], ["O", 0.7697, 0.0857, 0.3531], ["O", 0.5953, 0.3468, 0.4192], ["O", 0.9882, 0.1988, 0.7697], ["O", 0.8559, 0.1174, 0.4527], ["O", 0.8476, 0.9565, 0.7104], ["O", 0.2303, 0.6091, 0.537], ["O", 0.0255, 0.653, 0.418], ["Nb", 0.2264, 0.3612, 0.6261], ["O", 0.316, 0.9392, 0.6962], ["O", 0.9508, 0.3171, 0.3197], ["Nb", 0.4742, 0.2465, 0.5811], ["Nb", 0.9464, 0.7863, 0.5677], ["O", 0.6483, 0.7973, 0.3344], ["O", 0.79, 0.7082, 0.7407], ["Nb", 0.6977, 0.1811, 0.83], ["Nb", 0.1105, 0.5966, 0.5998], ["Zr", 0.1747, 0.8776, 0.4346], ["O", 0.7102, 0.6421, 0.4364], ["O", 0.6749, 0.2724, 0.6137], ["Nb", 0.6362, 0.7342, 0.4041], ["Nb", 0.2944, 0.4613, 0.3993], ["O", 0.1115, 0.8579, 0.2759], ["O", 0.7372, 0.0476, 0.8456], ["O", 0.3821, 0.2115, 0.5083], ["O", 0.903, 0.8559, 0.3056], ["O", 0.8198, 0.5207, 0.4994], ["O", 0.2109, 0.518, 0.3386], ["O", 0.8359, 0.9012, 0.404], ["Nb", 0.8055, 0.9627, 0.3143], ["Nb", 0.6512, 0.7299, 0.7181], ["O", 0.6686, 0.2444, 0.897], ["Nb", 0.5835, 0.6179, 0.5862], ["Nb", 0.6706, 0.0074, 0.4978], ["Nb", 0.9236, 0.9699, 0.4659], ["Nb", 0.3859, 0.1949, 0.8142], ["Nb", 0.1448, 0.6374, 0.3694], ["O", 0.5138, 0.8915, 0.5343], ["O", 0.3246, 0.401, 0.4651], ["Nb", 0.8872, 0.2388, 0.3954], ["O", 0.0793, 0.1932, 0.6466], ["O", 0.5611, 0.8099, 0.4483], ["O", 0.2516, 0.0098, 0.799], ["O", 0.0787, 0.7371, 0.5633], ["O", 0.0775, 0.3219, 0.4025], ["Nb", 0.4839, 0.4109, 0.6985], ["O", 0.2716, 0.3343, 0.3477], ["O", 0.9314, 0.8106, 0.6439], ["O", 0.2762, 0.6137, 0.4306], ["O", 0.4755, 0.5726, 0.3847], ["O", 0.8556, 0.3454, 0.8144], ["O", 0.0026, 0.8575, 0.4847], ["O", 0.2465, 0.4679, 0.8221], ["H", 0.3243, 0.2293, 0.3132], ["H", 0.2177, 0.3206, 0.2242], ["H", 0.0243, 0.9497, 0.2089], ["H", 0.9523, 0.024, 0.2303], ["H", 0.2386, 0.5471, 0.816], ["H", 0.913, 0.9732, 0.8558], ["H", 0.7402, 0.3004, 0.9208], ["H", 0.5162, 0.2502, 0.8965]]}, "structure_after_r2scan": {"lattice_angstrom": [[11.424, 0.0, 0.0], [-5.712, 9.894, 0.0], [0.0, 0.0, 25.769]], "sites_fractional": [["W", 0.1736, 0.671, 0.0664], ["Se", 0.8404, 0.3385, 0.0035], ["Se", 0.8407, 0.3381, 0.1322], ["W", 0.3407, 0.0036, 0.067], ["Se", 0.0058, 0.6702, 0.0019], ["Se", 0.0081, 0.6715, 0.1315], ["W", 0.1726, 0.171, 0.0668], ["Se", 0.839, 0.837, 0.0021], ["Se", 0.84, 0.8377, 0.132], ["W", 0.3398, 0.5045, 0.067], ["Se", 0.0062, 0.1706, 0.0019], ["Se", 0.0054, 0.1709, 0.1313], ["W", 0.507, 0.8377, 0.0669], ["Se", 0.1739, 0.5041, 0.0017], ["Se", 0.1734, 0.5055, 0.1316], ["W", 0.5064, 0.3376, 0.0676], ["Se", 0.1735, 0.0041, 0.0021], ["Se", 0.1736, 0.003, 0.1304], ["W", 0.6731, 0.6704, 0.0673], ["Se", 0.3402, 0.3377, 0.0023], ["Se", 0.3386, 0.3373, 0.132], ["W", 0.8392, 0.0039, 0.0668], ["Se", 0.5069, 0.6707, 0.0023], ["Se", 0.5067, 0.6711, 0.132], ["W", 0.6729, 0.1702, 0.0676], ["Se", 0.3407, 0.8378, 0.0018], ["Se", 0.3399, 0.8367, 0.1317], ["W", 0.8397, 0.5052, 0.0675], ["Se", 0.5062, 0.1709, 0.0031], ["Se", 0.5064, 0.1703, 0.1324], ["W", 0.0057, 0.8365, 0.0666], ["Se", 0.6726, 0.5036, 0.0025], ["Se", 0.673, 0.5041, 0.1325], ["W", 0.0077, 0.3381, 0.067], ["Se", 0.673, 0.0047, 0.002], ["Se", 0.673, 0.0036, 0.1321], ["O", 0.7949, 0.9999, 0.251], ["Nb", 0.1974, 0.9202, 0.7181], ["O", 0.2844, 0.3539, 0.7088], ["O", 0.5812, 0.4448, 0.5709], ["Nb", 0.3475, 0.7131, 0.502], ["Zr", 0.7824, 0.5218, 0.4187], ["Nb", 0.4193, 0.9204, 0.6107], ["Nb", 0.8153, 0.0091, 0.7761], ["O", 0.0156, 0.1247, 0.3256], ["O", 0.2885, 0.1451, 0.3106], ["O", 0.0649, 0.054, 0.2366], ["O", 0.8283, 0.3637, 0.4157], ["O", 0.6612, 0.5458, 0.6724], ["Nb", 0.9131, 0.3403, 0.7376], ["O", 0.6495, 0.8474, 0.7652], ["Nb", 0.7547, 0.1535, 0.6193], ["O", 0.6243, 0.7468, 0.6429], ["O", 0.3369, 0.0614, 0.434], ["O", 0.2846, 0.8284, 0.4878], ["O", 0.7822, 0.9207, 0.5102], ["O", 0.5457, 0.1487, 0.8029], ["O", 0.4613, 0.2697, 0.6561], ["O", 0.508, 0.5824, 0.7362], ["O", 0.0523, 0.6223, 0.6536], ["Nb", 0.9211, 0.7011, 0.2936], ["Nb", 0.1036, 0.3228, 0.3134], ["O", 0.1359, 0.0167, 0.6845], ["O", 0.1372, 0.31, 0.5584], ["O", 0.9177, 0.9554, 0.8169], ["O", 0.5925, 0.0058, 0.6438], ["O", 0.8385, 0.0419, 0.6152], ["O", 0.3951, 0.0508, 0.5795], ["O", 0.7587, 0.1417, 0.7532], ["Nb", 0.1091, 0.006, 0.3179], ["Zr", 0.8827, 0.6268, 0.6873], ["O", 0.0998, 0.1245, 0.4721], ["O", 0.4269, 0.2182, 0.8783], ["Nb", 0.2298, 0.2565, 0.5137], ["O", 0.087, 0.9533, 0.3885], ["O", 0.2491, 0.8216, 0.3767], ["Nb", 0.1779, 0.3268, 0.7706], ["Nb", 0.5055, 0.1946, 0.4569], ["O", 0.1453, 0.3465, 0.2427], ["O", 0.0191, 0.9729, 0.5752], ["O", 0.4202, 0.4822, 0.6337], ["O", 0.6105, 0.2698, 0.5219], ["Nb", 0.9674, 0.0037, 0.6446], ["O", 0.0402, 0.6218, 0.3124], ["O", 0.7484, 0.7085, 0.5548], ["O", 0.7488, 0.141, 0.5447], ["O", 0.1773, 0.4845, 0.6307], ["O", 0.8435, 0.4507, 0.7211], ["O", 0.4705, 0.6435, 0.542], ["O", 0.4983, 0.3363, 0.7612], ["O", 0.2489, 0.2261, 0.8036], ["O", 0.8493, 0.6402, 0.2342], ["O", 0.9372, 0.4255, 0.5698], ["O", 0.2983, 0.2493, 0.5871], ["O", 0.0535, 0.76, 0.7333], ["O", 0.0996, 0.4408, 0.7409], ["O", 0.3067, 0.7422, 0.5914], ["O", 0.5998, 0.0926, 0.4507], ["O", 0.837, 0.5769, 0.6052], ["Nb", 0.7759, 0.4323, 0.5588], ["O", 0.884, 0.2698, 0.6665], ["O", 0.8011, 0.5892, 0.3469], ["O", 0.7664, 0.0913, 0.355], ["O", 0.5849, 0.3481, 0.4179], ["O", 0.9976, 0.1942, 0.767], ["O", 0.8539, 0.1173, 0.4535], ["O", 0.8543, 0.9488, 0.7074], ["O", 0.1927, 0.5675, 0.5245], ["O", 0.0199, 0.6515, 0.4199], ["Nb", 0.2224, 0.3516, 0.6286], ["O", 0.3229, 0.9058, 0.6732], ["O", 0.9471, 0.3235, 0.3235], ["Nb", 0.476, 0.2514, 0.5816], ["Nb", 0.9384, 0.7775, 0.5647], ["O", 0.6358, 0.8002, 0.3359], ["O", 0.801, 0.7031, 0.7416], ["Nb", 0.713, 0.1858, 0.8292], ["Nb", 0.1046, 0.5835, 0.5929], ["Zr", 0.1664, 0.8736, 0.4386], ["O", 0.7067, 0.6499, 0.4356], ["O", 0.6701, 0.272, 0.6112], ["Nb", 0.6249, 0.7371, 0.405], ["Nb", 0.2852, 0.4649, 0.4033], ["O", 0.1122, 0.867, 0.2844], ["O", 0.7517, 0.0495, 0.8434], ["O", 0.3844, 0.2235, 0.5088], ["O", 0.8991, 0.8622, 0.3082], ["O", 0.8192, 0.5325, 0.4995], ["O", 0.2066, 0.5216, 0.3412], ["O", 0.8252, 0.9042, 0.4029], ["Nb", 0.7987, 0.965, 0.3161], ["Nb", 0.6693, 0.7321, 0.7156], ["O", 0.6721, 0.2346, 0.8955], ["Nb", 0.5772, 0.6194, 0.5876], ["Nb", 0.6663, 0.0042, 0.4947], ["Nb", 0.9197, 0.969, 0.4637], ["Nb", 0.3975, 0.1891, 0.8069], ["Nb", 0.1395, 0.6407, 0.3704], ["O", 0.5152, 0.904, 0.5403], ["O", 0.3113, 0.4061, 0.4703], ["Nb", 0.8814, 0.2434, 0.3977], ["O", 0.0771, 0.1938, 0.6561], ["O", 0.5541, 0.8158, 0.4517], ["O", 0.2813, 0.0113, 0.7804], ["O", 0.0692, 0.7271, 0.56], ["O", 0.0718, 0.3326, 0.4075], ["Nb", 0.4906, 0.4206, 0.6983], ["O", 0.2636, 0.3387, 0.351], ["O", 0.9223, 0.804, 0.6419], ["O", 0.2808, 0.6255, 0.4311], ["O", 0.4687, 0.5707, 0.3886], ["O", 0.8707, 0.3458, 0.8126], ["O", 0.9879, 0.8485, 0.4863], ["O", 0.2325, 0.4424, 0.8293], ["H", 0.3254, 0.2366, 0.3242], ["H", 0.2092, 0.332, 0.223], ["H", 0.08, 0.0028, 0.2098], ["H", 0.9714, 0.0357, 0.233], ["H", 0.2097, 0.512, 0.8351], ["H", 0.9665, 0.9912, 0.8488], ["H", 0.7304, 0.2761, 0.9254], ["H", 0.5093, 0.2259, 0.894]]}, "definitions": "The barrier for holes is the channel's valence edge less the insulator's, and that for electrons is the insulator's conduction edge less the channel's. By our own rule, the glass's valence edge passes over one filled level for every 20 anions, which in oxides usually puts it 0.2 to 0.7 eV under the highest, and with nitrogen can put it further. Its conduction edge passes over up to as many empty levels that are spread over fewer than ten atoms.", "run_times": ["r²SCAN and HSE06 on the channel in our DFT code, 2 runs (3 to 12 atoms): 24 to 45 s each on 16 vCPUs (AMD EPYC, Intel Xeon).", "melt, quench and vibrations of the glass with PET-MAD, 6 runs (100 atoms): 1,898 to 2,114 s each on 4 vCPUs (AMD EPYC).", "r²SCAN relaxation of the glass in our DFT code, 6 runs (100 atoms): 199 to 458 s each on 16 vCPUs (AMD EPYC).", "levels of the glass in our DFT code, once with HSE06 and twice with dielectric-dependent PBE0, 6 runs (100 atoms): 321 to 491 s each on 16 vCPUs (AMD EPYC, Intel Xeon).", "melt and quench of the film with PET-MAD, 16 runs (126 atoms): 1,323 to 2,198 s each on 4 vCPUs (AMD EPYC, Intel Xeon).", "relaxation of the sheet on the film with PET-MAD and D3, 16 runs (162 atoms): 362 to 617 s each on 4 vCPUs (AMD EPYC).", "r²SCAN+rVV10 relaxation of the stack in our DFT code, 16 runs (162 atoms): 83 to 494 s each on 16 vCPUs (AMD EPYC, Intel Xeon)."]}